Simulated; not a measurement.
{"formula": "Y(HCO2)3", "space_group": "R3m", "property": "spontaneous polarisation and its reversal", "method": {"name": "r²SCAN, with a search for a non-polar structure from which the Berry phase could be followed, at 0 K", "program": "The DFT code, with our own scripts for that search", "known_error": "In our tests on eight crystals a second program repeated the reference's energy within about 4 meV per atom, but those references all had sound paths to their crystals, and lay less than 200 meV per atom above them."}, "notes": ["The reference was relaxed with its symmetry held, and is given with its own axes, origin and order of sites.", "References were sought only in the crystal's primitive cell. An antipolar order that needs a larger cell wasn't tried, and could lie far lower, even below the crystal.", "The remaining notes are on the crystal's structure and ground state.", "The gap in r²SCAN is typically 20 to 30% too narrow, by our tests."], "caution": "Some of these results are doubtful; see the notes after them.", "structure": {"cell": {"a": 10.361, "c": 3.963}, "sites": [["Y", "3a", 0, 0, 0], ["H", "9b", 0.1612, 0.8388, 0.4754], ["C", "9b", 0.1796, 0.8204, 0.2119], ["O", "9b", 0.1315, 0.8685, 0.9831], ["O", "9b", 0.2492, 0.7508, 0.1608]], "relaxed_in": "r²SCAN", "starting_structure": "a calculated one from the Materials Project"}, "values": {"spontaneous_polarisation_μC_per_cm2": null, "switching_barrier_upper_bound_meV_per_atom": null, "polar_well_depth_upper_bound_meV_per_atom": null, "ideal_switching_field_upper_bound_MV_per_cm": null, "reference_energy_above_the_crystal_meV_per_atom": 1074, "reference_structure": {"space_group": "R-3m", "cell": {"a": 11.417, "c": 4.803}, "sites": [["Y", "3a", 0, 0, 0], ["H", "9e", 0.5, 0, 0], ["C", "9d", 0.5, 0, 0.5], ["O", "18h", 0.1078, 0.8922, 0.8176]]}}, "ground_state": {"method": "r²SCAN", "program": "dft", "energy_above_hull_meV_per_atom": 129, "magnetic_order": "none"}, "notes_on_the_results": {"notes": ["No polarisation or barrier is given. The reference is a non-polar structure halfway to the reversed crystal, but it has no gap, or one under 0.15 eV, in r²SCAN (whose gaps are usually too narrow). Each atom is taken straight to a nearby place of its kind in the reversed copy, so routes on which a group turns far, and most on which layers slide, aren't tried.", "The reference lies so high that it says little of how firmly the crystal is polar, and no depth is given for the polar well."]}, "run_times": {"this_property": ["r²SCAN relaxation, 3 runs (13 atoms): from 10 s (4×4×4 k-mesh, 4 steps) to 24 s (112 k-points, 13 steps) on 4 vCPUs (AMD EPYC), summing to 52 s.", "r²SCAN relaxation, 3 runs (13 atoms): from 7 s (224 k-points, 2 steps) to 9 s (490 k-points, 2 steps) on 16 vCPUs (AMD EPYC), summing to 25 s.", "Together these used 10 vCPU-minutes."]}}